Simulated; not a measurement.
{"material": "I4/mcm TiSb₂(110) on Pm-3m ThRh₃(100)", "family": "joints between two conductors", "design": {"substrate": "ThRh3", "film": "TiSb2", "fit": 1}, "method": "One abrupt interface between two stoichiometric slabs in vacuum, at 0 K, with the film strained to the substrate. Indices are on the axes of each space group's standard setting. Each crystal was relaxed beforehand in r²SCAN+rVV10 in VASP. The learned potential PET-MAD ranked its faces and endings, and with D3 chose the arrangement, and but for magnetic metals and some other magnets set the film's thinning and inner displacements and each slab's far face, which DFT holds as they are. r²SCAN+rVV10 in our DFT code (PAW, 480 eV, dipole correction) relaxed up to 6 Å on each side of the interface, and the same atoms of each slab alone, for up to three pairs of endings. The values are those of the pair with the highest work of separation less the cost of its two cuts, which is the potential's less what the bare slabs gain in DFT.", "check_against_measurements": {"summary": "The works were compared with published values for 30 pairs. The 6 pairs of solid elements, whose values rest on estimated surface energies, were 0.27 J/m² off (root mean square), but the 24 of a metal on a carbide, nitride or boride, mostly measured as liquid drops and then raised by 28% (the median by which the solid metals' calculated surface energies exceed their liquids' measured surface tensions), were 1.3 J/m² too high on average, and their differences hardly beat predicting none (1.15 against 1.26 J/m²). The work functions of 41 faces, nearly all of elements, were 0.31 eV off, and 0.11 eV too low on average. Works between other compounds, and the distance, are unchecked. About a fifth of the library was added after this comparison: most of its magnets, ordered alloys and semimetals, every crystal of over 24 atoms, and those with Pr, Nd or a noble gas.", "properties": {"work of separation": {"bar": "missed, with an error in a change of 1.18 J/m², against a bar of 0.45 and 1.44 for predicting no change", "least_change_taken_as_resolved": "1.45 J/m²"}, "contact potential": {"bar": "missed, with an error in a change of 0.41 eV, against a bar of 0.30 and 0.82 for predicting no change", "least_change_taken_as_resolved": "0.45 eV"}}}, "warnings": ["Nothing tests how far the two crystals would react in time, or whether this interface could be grown. Other faces, endings or oxygen contents can give very different values."], "caution": "Some of these results are doubtful; see the notes after them.", "substrate": {"formula": "ThRh3", "space_group": "Pm-3m", "lattice_lengths_A": [4.095, 4.095, 4.095], "face": "(100)", "cells_in_the_ending": 1, "outer_planes_before_relaxing": "Rh₂, ThRh at 2.0 Å", "on_the_relaxed_bare_face": "each element's outermost atom lies at a depth of 0.0 Å for Rh and 1.9 Å for Th", "bare_work_function_eV": 4.78}, "film": {"formula": "TiSb2", "space_group": "I4/mcm", "lattice_lengths_A": [6.677, 6.677, 5.785], "face": "(110)", "cells_in_the_ending": 1, "outer_planes_before_relaxing": "Sb, Ti₂ at 0.9 Å, Sb at 1.9 Å", "on_the_relaxed_bare_face": "each element's outermost atom lies at a depth of 0.0 Å for Sb and 1.1 Å for Ti", "note": "The lattice lengths are the unstrained crystal's, and the bare levels the strained film's.", "bare_work_function_eV": 4.65}, "fit": "3 cells of TiSb₂(110) on 5 of ThRh₃(100), with [001] along [011], in 83.8 Å² and 114 atoms; the film is strained by +2.2% and +0.1% in the plane and −0.4% along its normal", "values": {"work_of_separation_J_per_m2": 3.92, "shortest_distance_across_A": 2.39, "contact_potential_eV": -0.13}, "standard_errors": {}, "definitions": {"work_of_separation_J_per_m2": "The energy to part the interface into two relaxed slabs, with the film still strained.", "shortest_distance_across_A": "The shortest distance between an atom of the substrate and one of the film.", "contact_potential_eV": "The film's work function less the substrate's, on the bare faces that join."}, "search": ["the learned potential PET-MAD, with D3's dispersion, relaxed 32 placings of 4 pairs of endings, and has a work of separation of 4.20 J/m² for this one", "ThRh₃ ends, before relaxing and in one cell of its face, in Rh₂, ThRh at 2.0 Å", "TiSb₂ ends, before relaxing and in one cell of its face, in Sb, Ti₂ at 0.9 Å, Sb at 1.9 Å"], "other_endings": ["in the same DFT with TiSb₂ ending in Sb₂, Sb at 1.4 Å, Ti₂ at 2.4 Å, which ranks 0.78 J/m² behind: contact potential +0.22 eV and work of separation 3.19 J/m², with a bare work function of 5.00 eV for TiSb₂ and Sb–Rh nearest across (its joined cell's furthest atom, of Sb, moved 0.54 Å; less sure, for a rearranged bare slab)"], "bonding": "shortest distance across 2.39 Å (Ti–Rh, the film's atom first); contacts within 1.17 times their covalent radii and 0.7 Å of both atoms' shortest: Ti–Rh 19.1 per nm² at 2.39–3.15 Å, Sb–Rh 20.3 per nm² at 2.50–2.96 Å", "structure": {"cell_A": [[4.095, 4.095, 0.0], [-12.285, 8.19, 0.0], [0.0, 0.0, 38.4]], "symbols": "Th Rh Rh Rh Th Rh Rh Rh Th Rh Rh Rh Th Rh Rh Rh Th Rh Rh Rh Th Rh Rh Rh Th Rh Rh Rh Th Rh Rh Rh Th Rh Rh Rh Th Rh Rh Rh Th Rh Rh Rh Th Rh Rh Rh Th Rh Rh Rh Th Rh Rh Rh Th Rh Rh Rh Sb Sb Sb Ti Ti Sb Sb Sb Sb Ti Ti Sb Sb Sb Sb Ti Ti Sb Sb Sb Sb Ti Ti Sb Sb Sb Sb Ti Ti Sb Sb Sb Sb Ti Ti Sb Sb Sb Sb Ti Ti Sb Sb Sb Sb Ti Ti Sb Sb Sb Sb Ti Ti Sb", "substrate_atoms": 60, "positions_from_the_learned_potential_A": [[-8.19, 8.19, 7.08], [-6.14, 10.23, 7.26], [-8.19, 10.24, 9.12], [-6.14, 8.19, 9.12], [-8.19, 8.19, 11.18], [-6.14, 10.24, 11.2], [-8.17, 10.2, 13.22], [-6.15, 8.2, 13.24], [-8.27, 8.18, 15.33], [-6.17, 10.21, 15.33], [-9.58, 9.73, 17.79], [-6.18, 7.94, 17.32], [-4.09, 4.09, 7.08], [-2.04, 6.14, 7.26], [-4.09, 6.14, 9.12], [-2.05, 4.09, 9.12], [-4.1, 4.1, 11.18], [-2.05, 6.14, 11.2], [-4.1, 6.17, 13.22], [-2.06, 4.09, 13.2], [-4.11, 4.08, 15.23], [-2.09, 6.14, 15.21], [-4.25, 5.89, 17.52], [-2.06, 4.16, 17.3], [-4.09, 8.19, 7.08], [-6.14, 6.14, 7.26], [-8.19, 6.14, 9.12], [-2.05, 8.19, 9.12], [-4.1, 8.19, 11.18], [-6.14, 6.14, 11.2], [-8.2, 6.16, 13.25], [-2.06, 8.2, 13.25], [-4.09, 8.29, 15.31], [-6.11, 6.18, 15.22], [-9.22, 6.45, 17.96], [-6.74, 5.4, 17.81], [-12.28, 8.19, 7.08], [-10.23, 10.23, 7.26], [0.0, 2.05, 9.12], [-10.24, 8.19, 9.12], [4.09, 4.1, 11.18], [2.05, 2.05, 11.2], [0.0, 2.05, 13.18], [-10.22, 8.17, 13.23], [-8.18, 12.27, 15.17], [-10.2, 10.24, 15.18], [0.17, 2.17, 17.18], [-11.47, 7.8, 17.84], [0.0, 4.09, 7.08], [-2.04, 2.04, 7.26], [0.0, 6.14, 9.12], [2.05, 4.09, 9.12], [-0.0, 4.1, 11.18], [-2.05, 2.05, 11.2], [-0.01, 6.16, 13.23], [2.06, 4.1, 13.18], [0.02, 4.11, 15.16], [-2.02, 2.05, 15.26], [0.26, 5.94, 17.36], [2.17, 4.07, 17.36], [-1.82, 6.79, 31.32], [-3.98, 8.94, 31.31], [0.54, 4.47, 30.02], [-4.26, 3.09, 28.96], [-2.21, 5.13, 28.97], [-2.89, 7.86, 28.13], [1.56, 3.42, 26.64], [-0.52, 5.48, 26.64], [-2.89, 7.86, 25.21], [-2.21, 5.13, 24.29], [-4.26, 3.08, 24.29], [0.51, 4.44, 23.39], [-1.91, 6.84, 21.93], [-3.96, 8.92, 21.89], [0.42, 4.4, 20.43], [-4.21, 3.02, 19.72], [-2.24, 5.07, 19.66], [-2.0, 7.04, 17.7], [-0.45, 1.33, 31.32], [-2.62, 3.48, 31.31], [-10.38, 7.2, 30.02], [1.2, 1.73, 28.96], [3.25, 3.77, 28.97], [-1.53, 2.4, 28.13], [-5.27, 10.24, 26.64], [-11.44, 8.21, 26.64], [-1.53, 2.4, 25.21], [3.25, 3.77, 24.29], [1.2, 1.72, 24.29], [-10.38, 7.17, 23.4], [-0.51, 1.35, 22.01], [-2.55, 3.43, 22.01], [-10.12, 7.55, 20.41], [1.07, 1.77, 19.6], [3.23, 3.68, 19.64], [-1.69, 2.2, 18.95], [-7.28, 8.16, 31.32], [-9.44, 10.3, 31.31], [-4.92, 5.83, 30.02], [-5.63, 8.55, 28.96], [-7.67, 6.5, 28.97], [-8.35, 9.23, 28.13], [-3.9, 4.78, 26.64], [-5.98, 6.85, 26.64], [-8.35, 9.23, 25.21], [-7.67, 6.5, 24.29], [-5.62, 8.54, 24.29], [-4.97, 5.81, 23.36], [-7.26, 8.25, 22.07], [-9.37, 10.27, 21.97], [-4.96, 5.67, 20.22], [-4.43, 8.19, 18.91], [-7.5, 6.81, 19.68], [-7.37, 9.47, 19.0]], "relaxed_positions_A": [[-8.19, 8.19, 7.08], [-6.14, 10.23, 7.26], [-8.19, 10.24, 9.12], [-6.14, 8.19, 9.12], [-8.19, 8.19, 11.18], [-6.14, 10.24, 11.2], [-8.17, 10.19, 13.23], [-6.15, 8.2, 13.26], [-8.27, 8.18, 15.35], [-6.17, 10.21, 15.36], [-9.61, 9.69, 17.74], [-6.2, 7.9, 17.38], [-4.09, 4.09, 7.08], [-2.04, 6.14, 7.26], [-4.09, 6.14, 9.12], [-2.05, 4.09, 9.12], [-4.1, 4.1, 11.18], [-2.05, 6.14, 11.2], [-4.11, 6.17, 13.24], [-2.06, 4.1, 13.19], [-4.09, 4.07, 15.23], [-2.07, 6.12, 15.21], [-4.2, 5.93, 17.42], [-1.99, 4.17, 17.28], [-4.09, 8.19, 7.08], [-6.14, 6.14, 7.26], [-8.19, 6.14, 9.12], [-2.05, 8.19, 9.12], [-4.1, 8.19, 11.18], [-6.14, 6.14, 11.2], [-8.2, 6.15, 13.26], [-2.07, 8.2, 13.25], [-4.09, 8.28, 15.34], [-6.1, 6.19, 15.24], [-9.21, 6.4, 17.96], [-6.69, 5.38, 17.83], [-12.28, 8.19, 7.08], [-10.23, 10.23, 7.26], [0.0, 2.05, 9.12], [-10.24, 8.19, 9.12], [4.09, 4.1, 11.18], [2.05, 2.05, 11.2], [0.01, 2.04, 13.18], [-10.21, 8.16, 13.23], [-8.19, 12.27, 15.18], [-10.24, 10.25, 15.16], [0.15, 2.19, 17.16], [-11.46, 7.78, 17.81], [0.0, 4.09, 7.08], [-2.04, 2.04, 7.26], [0.0, 6.14, 9.12], [2.05, 4.09, 9.12], [-0.0, 4.1, 11.18], [-2.05, 2.05, 11.2], [-0.01, 6.17, 13.21], [2.07, 4.1, 13.17], [0.02, 4.12, 15.14], [-2.01, 2.05, 15.22], [0.3, 5.99, 17.31], [2.15, 4.05, 17.33], [-1.82, 6.79, 31.37], [-3.99, 8.94, 31.37], [0.54, 4.47, 30.08], [-4.27, 3.09, 29.02], [-2.21, 5.13, 29.02], [-2.9, 7.86, 28.18], [1.56, 3.41, 26.7], [-0.52, 5.48, 26.7], [-2.9, 7.86, 25.26], [-2.22, 5.13, 24.34], [-4.26, 3.08, 24.35], [0.5, 4.43, 23.44], [-1.94, 6.83, 21.98], [-3.96, 8.93, 21.92], [0.44, 4.37, 20.54], [-4.23, 2.98, 19.8], [-2.21, 5.0, 19.67], [-1.95, 7.0, 17.73], [-0.45, 1.33, 31.37], [-2.62, 3.48, 31.37], [-10.38, 7.2, 30.08], [1.19, 1.72, 29.02], [3.25, 3.76, 29.02], [-1.53, 2.4, 28.18], [-5.27, 10.24, 26.7], [-11.44, 8.21, 26.7], [-1.53, 2.4, 25.26], [3.24, 3.76, 24.34], [1.2, 1.71, 24.35], [-10.37, 7.16, 23.45], [-0.51, 1.35, 22.07], [-2.56, 3.41, 22.07], [-10.16, 7.55, 20.44], [1.05, 1.76, 19.64], [3.23, 3.67, 19.68], [-1.73, 2.15, 18.89], [-7.28, 8.15, 31.37], [-9.45, 10.3, 31.37], [-4.92, 5.83, 30.08], [-5.63, 8.55, 29.02], [-7.67, 6.49, 29.02], [-8.36, 9.23, 28.18], [-3.9, 4.78, 26.7], [-5.98, 6.84, 26.7], [-8.36, 9.22, 25.26], [-7.68, 6.49, 24.34], [-5.63, 8.54, 24.35], [-4.95, 5.81, 23.39], [-7.29, 8.24, 22.12], [-9.39, 10.26, 22.03], [-4.96, 5.68, 20.21], [-4.36, 8.16, 18.89], [-7.51, 6.83, 19.69], [-7.4, 9.5, 18.96]], "largest_force_eV_per_A": 0.045}, "notes_on_the_results": {"warnings": ["The joined cell has rearranged, moving an atom of Rh in ThRh₃ by 1.6 Å and an atom of Sb in TiSb₂ by 1.6 Å, and another search could end elsewhere.", "Alone, the slab of ThRh₃ has rearranged, moving an atom of Rh by 1.6 Å, much as in the joined cell. Its bare levels are that slab's, and the work is measured against it."]}, "run_times": ["structure search with the learned potential PET-MAD and D3 (114 atoms): 331 s on 16 vCPUs (AMD EPYC).", "r²SCAN+rVV10 relaxation of a slab in our DFT code, 5 runs (54 to 114 atoms): 104 to 573 s each on 16 vCPUs (AMD EPYC).", "r²SCAN+rVV10 single point of a slab in our DFT code, 5 runs (54 to 114 atoms): 50 to 279 s each on 16 vCPUs (AMD EPYC)."]}